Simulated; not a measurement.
{"material": "P-3m1 Ag₂F(10-10) on Fm-3m ScS(100)", "family": "joints between two conductors", "design": {"substrate": "ScS", "film": "Ag2F", "fit": 1}, "method": "One abrupt interface between two stoichiometric slabs in vacuum, at 0 K, with the film strained to the substrate. Indices are on the axes of each space group's standard setting. Each crystal was relaxed beforehand in r²SCAN+rVV10 in VASP. The learned potential PET-MAD ranked its faces and endings, and with D3 chose the arrangement, and but for magnetic metals and some other magnets set the film's thinning and inner displacements and each slab's far face, which DFT holds as they are. r²SCAN+rVV10 in our DFT code (PAW, 480 eV, dipole correction) relaxed up to 6 Å on each side of the interface, and the same atoms of each slab alone, for up to three pairs of endings. The values are those of the pair with the highest work of separation less the cost of its two cuts, which is the potential's less what the bare slabs gain in DFT.", "check_against_measurements": {"summary": "The works were compared with published values for 30 pairs. The 6 pairs of solid elements, whose values rest on estimated surface energies, were 0.27 J/m² off (root mean square), but the 24 of a metal on a carbide, nitride or boride, mostly measured as liquid drops and then raised by 28% (the median by which the solid metals' calculated surface energies exceed their liquids' measured surface tensions), were 1.3 J/m² too high on average, and their differences hardly beat predicting none (1.15 against 1.26 J/m²). The work functions of 41 faces, nearly all of elements, were 0.31 eV off, and 0.11 eV too low on average. Works between other compounds, and the distance, are unchecked. About a fifth of the library was added after this comparison: most of its magnets, ordered alloys and semimetals, every crystal of over 24 atoms, and those with Pr, Nd or a noble gas.", "properties": {"work of separation": {"bar": "missed, with an error in a change of 1.18 J/m², against a bar of 0.45 and 1.44 for predicting no change", "least_change_taken_as_resolved": "1.45 J/m²"}, "contact potential": {"bar": "missed, with an error in a change of 0.41 eV, against a bar of 0.30 and 0.82 for predicting no change", "least_change_taken_as_resolved": "0.45 eV"}}}, "warnings": ["Nothing tests how far the two crystals would react in time, or whether this interface could be grown. Other faces, endings or oxygen contents can give very different values."], "caution": "Some of these results are doubtful; see the notes after them.", "substrate": {"formula": "ScS", "space_group": "Fm-3m", "lattice_lengths_A": [5.205, 5.205, 5.205], "face": "(100)", "cells_in_the_ending": 1, "outer_planes_before_relaxing": "ScS, ScS at 2.6 Å", "on_the_relaxed_bare_face": "each element's outermost atom lies at a depth of 0.0 Å for S and 0.3 Å for Sc", "bare_work_function_eV": 2.7}, "film": {"formula": "Ag2F", "space_group": "P-3m1", "lattice_lengths_A": [2.97, 2.97, 5.714], "face": "(10-10)", "cells_in_the_ending": 1, "outer_planes_before_relaxing": "Ag, F at 0.9 Å, Ag at 1.7 Å, Ag at 2.6 Å", "on_the_relaxed_bare_face": "each element's outermost atom lies at a depth of 0.0 Å for F and 0.2 Å for Ag", "note": "The lattice lengths are the unstrained crystal's, and the bare levels the strained film's.", "bare_work_function_eV": 5.0}, "fit": "4 cells of Ag₂F(10-10) on 5 of ScS(100), with [2-423] along [01-3], in 67.7 Å² and 110 atoms; the film is strained by +1.8% and −2.0% in the plane and +0.0% along its normal", "values": {"work_of_separation_J_per_m2": 1.95, "shortest_distance_across_A": 1.9, "contact_potential_eV": 2.3}, "standard_errors": {}, "definitions": {"work_of_separation_J_per_m2": "The energy to part the interface into two relaxed slabs, with the film still strained.", "shortest_distance_across_A": "The shortest distance between an atom of the substrate and one of the film.", "contact_potential_eV": "The film's work function less the substrate's, on the bare faces that join."}, "search": ["the learned potential PET-MAD, with D3's dispersion, relaxed 32 placings, and has a work of separation of 2.01 J/m² for this one", "ScS ends, before relaxing and in one cell of its face, in ScS, ScS at 2.6 Å", "Ag₂F ends, before relaxing and in one cell of its face, in Ag, F at 0.9 Å, Ag at 1.7 Å, Ag at 2.6 Å"], "other_endings": [], "bonding": "shortest distance across 1.90 Å (F–Sc, the film's atom first); contacts within 1.17 times their covalent radii and 0.7 Å of both atoms' shortest: F–Sc 7.4 per nm² at 1.90–2.12 Å, Ag–Sc 5.9 per nm² at 2.95–3.18 Å", "structure": {"cell_A": [[3.68, 7.361, 0.0], [-7.361, 3.68, 0.0], [0.0, 0.0, 38.4]], "symbols": "Sc S Sc S Sc S Sc S Sc S Sc S Sc S Sc S Sc S Sc S Sc S Sc S Sc S Sc S Sc S Sc S Sc S Sc S Sc S Sc S Sc S Sc S Sc S Sc S Sc S Ag F Ag Ag F Ag Ag F Ag Ag F Ag Ag F Ag Ag F Ag Ag F Ag Ag F Ag Ag F Ag Ag F Ag Ag F Ag Ag F Ag Ag F Ag Ag F Ag Ag F Ag Ag F Ag Ag F Ag Ag F Ag Ag F Ag Ag F Ag", "substrate_atoms": 50, "positions_from_the_learned_potential_A": [[-3.68, 3.68, 7.08], [-1.84, 5.52, 6.77], [-1.84, 5.52, 9.45], [-3.68, 3.68, 9.54], [-3.68, 3.68, 12.08], [-1.84, 5.52, 12.08], [-1.85, 5.53, 14.68], [-3.67, 3.69, 14.7], [-3.88, 3.55, 18.4], [-1.84, 5.52, 17.3], [-3.68, 7.36, 7.08], [-1.84, 9.2, 6.77], [-1.84, 9.2, 9.45], [-3.68, 7.36, 9.54], [-3.68, 7.36, 12.08], [-1.84, 9.2, 12.08], [-1.82, 9.22, 14.6], [-3.68, 7.38, 14.71], [-3.69, 7.42, 17.32], [-1.8, 9.2, 17.13], [-3.68, 11.04, 7.08], [-5.52, 5.52, 6.77], [-5.52, 5.52, 9.45], [-3.68, 11.04, 9.54], [0.0, 0.0, 12.08], [-5.52, 5.52, 12.08], [-5.49, 5.51, 14.64], [-0.0, 0.01, 14.74], [-7.32, 3.66, 17.42], [-5.47, 5.51, 17.22], [-0.0, 3.68, 7.08], [1.84, 5.52, 6.77], [1.84, 5.52, 9.45], [-0.0, 3.68, 9.54], [0.0, 3.68, 12.08], [1.84, 5.52, 12.08], [1.84, 5.54, 14.64], [-0.0, 3.68, 14.73], [0.03, 3.67, 17.42], [1.78, 5.59, 17.23], [-0.0, 7.36, 7.08], [-1.84, 1.84, 6.77], [-1.84, 1.84, 9.45], [-0.0, 7.36, 9.54], [0.0, 7.36, 12.08], [-1.84, 1.84, 12.08], [-1.86, 1.84, 14.65], [-0.01, 7.37, 14.72], [-0.04, 7.42, 18.12], [-1.85, 1.85, 17.26], [-5.68, 5.6, 31.47], [-6.92, 3.66, 31.63], [-3.23, 6.42, 30.47], [-5.59, 7.17, 29.16], [0.43, 1.49, 28.71], [-2.44, 5.13, 27.63], [-5.04, 5.82, 26.72], [-6.25, 3.82, 25.87], [-2.88, 6.52, 25.07], [-5.45, 7.21, 24.18], [-6.59, 5.21, 23.18], [-2.43, 5.24, 22.57], [-5.05, 5.81, 21.56], [0.41, 3.68, 19.33], [-3.0, 6.5, 19.98], [-4.76, 2.84, 31.47], [-2.32, 8.26, 31.63], [-2.31, 3.66, 30.47], [-4.67, 4.41, 29.16], [-2.33, 9.77, 28.71], [-1.52, 2.37, 27.63], [-4.12, 3.06, 26.72], [-1.65, 8.42, 25.87], [-1.95, 3.75, 25.05], [-4.54, 4.42, 24.21], [-1.98, 9.84, 22.8], [-1.37, 2.32, 22.52], [-3.87, 3.14, 21.64], [-5.38, 3.79, 19.59], [-1.69, 3.93, 20.24], [-0.16, 7.44, 31.47], [-1.4, 5.5, 31.63], [-1.39, 0.9, 30.47], [-0.07, 9.01, 29.16], [-1.41, 7.01, 28.71], [3.08, 6.97, 27.63], [0.48, 7.66, 26.72], [-0.73, 5.66, 25.87], [-1.03, 0.97, 25.06], [0.06, 9.04, 24.19], [-1.15, 7.14, 23.03], [3.17, 6.91, 22.5], [0.65, 7.69, 21.72], [-0.14, 9.03, 19.38], [-0.88, 0.84, 20.08], [0.76, 4.68, 31.47], [-0.48, 2.74, 31.63], [-4.15, 9.18, 30.47], [0.85, 6.25, 29.16], [-0.49, 4.25, 28.71], [-3.36, 7.89, 27.63], [1.4, 4.9, 26.72], [0.19, 2.9, 25.87], [-3.77, 9.26, 25.04], [0.99, 6.26, 24.19], [-0.24, 4.33, 23.08], [-3.37, 7.9, 22.44], [1.45, 4.88, 21.57], [-0.16, 6.41, 19.75], [-3.83, 9.17, 19.9]], "relaxed_positions_A": [[-3.68, 3.68, 7.08], [-1.84, 5.52, 6.77], [-1.84, 5.52, 9.45], [-3.68, 3.68, 9.54], [-3.68, 3.68, 12.08], [-1.84, 5.52, 12.08], [-1.87, 5.54, 14.75], [-3.68, 3.68, 14.68], [-3.94, 3.53, 18.47], [-1.86, 5.5, 17.36], [-3.68, 7.36, 7.08], [-1.84, 9.2, 6.77], [-1.84, 9.2, 9.45], [-3.68, 7.36, 9.54], [-3.68, 7.36, 12.08], [-1.84, 9.2, 12.08], [-1.89, 9.21, 14.67], [-3.69, 7.36, 14.68], [-3.72, 7.38, 17.22], [-1.84, 9.2, 17.18], [-3.68, 11.04, 7.08], [-5.52, 5.52, 6.77], [-5.52, 5.52, 9.45], [-3.68, 11.04, 9.54], [0.0, 0.0, 12.08], [-5.52, 5.52, 12.08], [-5.52, 5.52, 14.71], [-0.02, 0.01, 14.68], [-7.38, 3.68, 17.22], [-5.48, 5.47, 17.29], [-0.0, 3.68, 7.08], [1.84, 5.52, 6.77], [1.84, 5.52, 9.45], [-0.0, 3.68, 9.54], [0.0, 3.68, 12.08], [1.84, 5.52, 12.08], [1.86, 5.51, 14.72], [-0.01, 3.68, 14.72], [0.04, 3.68, 17.39], [1.77, 5.59, 17.3], [-0.0, 7.36, 7.08], [-1.84, 1.84, 6.77], [-1.84, 1.84, 9.45], [-0.0, 7.36, 9.54], [0.0, 7.36, 12.08], [-1.84, 1.84, 12.08], [-1.84, 1.83, 14.72], [-0.01, 7.36, 14.72], [-0.08, 7.39, 18.15], [-1.88, 1.87, 17.3], [-5.62, 5.61, 31.44], [-6.87, 3.67, 31.6], [-3.18, 6.43, 30.44], [-5.53, 7.17, 29.13], [0.48, 1.5, 28.68], [-2.38, 5.14, 27.6], [-4.98, 5.82, 26.7], [-6.19, 3.83, 25.84], [-2.86, 6.53, 25.04], [-5.42, 7.2, 24.13], [-6.58, 5.21, 23.2], [-2.41, 5.24, 22.57], [-5.0, 5.81, 21.57], [0.39, 3.63, 19.31], [-2.96, 6.53, 19.94], [-4.7, 2.85, 31.44], [-2.27, 8.27, 31.6], [-2.26, 3.67, 30.44], [-4.61, 4.41, 29.13], [-2.28, 9.78, 28.68], [-1.46, 2.37, 27.6], [-4.06, 3.06, 26.7], [-1.59, 8.43, 25.84], [-1.91, 3.75, 25.03], [-4.5, 4.42, 24.2], [-1.99, 9.84, 22.94], [-1.33, 2.34, 22.52], [-3.83, 3.11, 21.71], [-5.29, 3.8, 19.78], [-1.7, 3.94, 20.25], [-0.1, 7.45, 31.44], [-1.35, 5.51, 31.6], [-1.34, 0.91, 30.44], [-0.01, 9.01, 29.13], [-1.36, 7.02, 28.68], [3.14, 6.98, 27.6], [0.54, 7.67, 26.7], [-0.67, 5.67, 25.84], [-1.0, 0.95, 25.04], [0.11, 9.03, 24.17], [-1.11, 7.14, 23.0], [3.2, 6.91, 22.41], [0.71, 7.7, 21.67], [-0.18, 8.99, 19.42], [-0.82, 0.92, 20.01], [0.82, 4.69, 31.44], [-0.43, 2.74, 31.6], [-4.1, 9.19, 30.44], [0.91, 6.25, 29.13], [-0.44, 4.26, 28.68], [-3.3, 7.9, 27.6], [1.46, 4.9, 26.7], [0.25, 2.91, 25.84], [-3.76, 9.26, 25.01], [1.03, 6.26, 24.13], [-0.18, 4.36, 23.07], [-3.34, 7.91, 22.4], [1.49, 4.86, 21.49], [-0.19, 6.41, 19.79], [-3.82, 9.21, 19.82]], "largest_force_eV_per_A": 0.024}, "notes_on_the_results": {"warnings": ["The joined cell has rearranged, moving an atom of Sc in ScS by 1.2 Å and an atom of F in Ag₂F by 2.0 Å, and another search could end elsewhere.", "The crystals have begun to react or mix, and the values include that. These atoms have lost at least half of their shortest bonds to their own crystal, and are bonded to the other: 2 Ag of Ag₂F (from F to Sc) and 1 F of Ag₂F (from Ag to Sc)."]}, "run_times": ["structure search with the learned potential PET-MAD and D3 (110 atoms): 166 s on 16 vCPUs (AMD EPYC).", "r²SCAN+rVV10 relaxation of a slab in our DFT code, 3 runs (50 to 110 atoms): 24 to 219 s each on 16 vCPUs (Intel Xeon).", "r²SCAN+rVV10 single point of a slab in our DFT code, 3 runs (50 to 110 atoms): 19 to 378 s each on 16 vCPUs (Intel Xeon)."]}